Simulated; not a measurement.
{"formula": "Mg2SnGeN4", "space_group": "Pmn2_1", "property": "point defect", "of": {"defect": "Mg vacancy"}, "method": {"name": "DD-RSH-CAM supercell at one k-point, with the atoms held where r²SCAN left them after a search in PBEsol, and corrected for its size", "program": "VASP 6.6.1, with our DFT code for the band gap and the permittivities, and pydefect 0.10.1 for the correction", "known_error": "This sort of defect wasn't checked systematically, but donors' levels deeper than 0.1 eV were 0.4 eV from measured ones on average, and anion vacancies' 0.2 eV."}, "notes": ["Charges from +4 to −2 were calculated, in a supercell of 64 atoms whose images lie 10.3 Å apart. There, at one mean-value k-point, away from Γ, VASP relaxed 49 defect structures with PBEsol, and then, with r²SCAN, the best at each charge that the defect held. A relaxation stops, often at its first step in the second functional, once it is predicted to gain under 4 meV more in the first or 8 meV in the second, and that gain is counted. One that runs out of steps may have up to 50 meV left. The size correction (after Kumagai and Oba) uses a static permittivity of 7.9 to 9.9 by axis.", "At a charge of 0 or above, the vacancy's holes can bond the anions around it in many ways. So further starting structures brought those anions together, or moved one towards the empty site. The most promising new structures, if any, were also relaxed in r²SCAN, and count where it finds them clearly lower. A still lower one isn't ruled out.", "The remaining notes are on the crystal's structure and ground state.", "The gap in r²SCAN is typically 20 to 30% too narrow, by our tests."], "caution": "Some of these results are doubtful; see the notes after them.", "structure": {"cell": {"a": 6.532, "b": 5.856, "c": 5.329}, "sites": [["Mg", "4b", 0.249, 0.1658, 0], ["Sn", "2a", 0, 0.3462, 0.4962], ["Ge", "2a", 0, 0.6665, 0.9935], ["N", "2a", 0, 0.364, 0.1066], ["N", "2a", 0, 0.6693, 0.6445], ["N", "4b", 0.2337, 0.824, 0.1063]], "relaxed_in": "r²SCAN", "starting_structure": "a calculated one from the Alexandria database"}, "values": {"host_band_gap_eV": 3.29, "stable_charges": null, "transition_levels": [{"charges": "+4/+3", "above_valence_band_eV": 0.51, "below_conduction_band_eV": 2.78}, {"charges": "+3/+2", "above_valence_band_eV": null, "below_conduction_band_eV": null}, {"charges": "+2/+1", "above_valence_band_eV": null, "below_conduction_band_eV": null}, {"charges": "+1/-1", "above_valence_band_eV": null, "below_conduction_band_eV": null}, {"charges": "-1/-2", "above_valence_band_eV": null, "below_conduction_band_eV": null}]}, "ground_state": {"method": "r²SCAN", "program": "our DFT code", "energy_above_hull_meV_per_atom": 19, "magnetic_order": "none"}, "notes_on_the_results": {"notes": ["VASP then ran DD-RSH-CAM on eight of the defect's structures and on the perfect cell, with the atoms held. Those are the states that were stable in r²SCAN or might become so, and the hybrid hasn't tested any other charge. The valence-band top is the perfect cell's highest level, moved by r²SCAN's step from its k-point to the true top, and the gap of 3.3 eV is DD-RSH-CAM's by our DFT code. These values leave out spin–orbit coupling, which hardly changes the ground state's gap. DD-RSH-CAM's share of exact exchange falls from 100% at short range to 20% at long range, which is the inverse of the crystal's electronic permittivity, and is half way between at 0.4 Å.", "The study in r²SCAN has these doubts. A separate search, for the crystal's neutral vacancies, which our DFT code relaxed from a learned potential's guesses, found this defect lower, with a formation energy at the valence-band top of 5.64 eV at a charge of 0. So which charges are stable isn't settled, nor is any level or energy that this undercuts. By this method a hole also traps itself in the perfect crystal, by perhaps 0.19 eV, so no more than the rest of its depth binds it to the defect. The hybrid ran only on its structures, so a level beside a charge of +2, 0 and −1 isn't settled here either.", "As the Fermi level rises through the gap, the defect's charge seems to go from +4 to +3, then +2, then +1, then −1, then −2. (+4/+3) lies 0.51 eV above the valence-band top and 2.78 eV below the conduction-band bottom. (+3/+2) isn't settled, and came out 1.08 eV above the valence-band top and 2.21 eV below the conduction-band bottom. (+2/+1) isn't settled, and came out 1.23 eV above the valence-band top and 2.06 eV below the conduction-band bottom. (+1/−1) isn't settled, and came out 1.39 eV above the valence-band top and 1.90 eV below the conduction-band bottom. It takes more than one electron at once (negative U), and there the charge 0 lies 0.86 eV higher. (−1/−2) isn't settled, and came out 2.44 eV above the valence-band top and 0.85 eV below the conduction-band bottom.", "Counting from the valence-band top, the study from r²SCAN's energies, in HSE06's gap of 2.7 eV, has (+4/+3) at 0.14 eV; (+3/+2) at 0.41 eV; (+2/−1) unsettled at 0.94 eV; (−1/−2) at 1.94 eV. That puts (+4/+3) 2.59 eV, (+3/+2) 2.32 eV and (−1/−2) 0.79 eV below HSE06's conduction-band bottom. That study's energy at a charge of −1 isn't plain r²SCAN's, whose self-interaction tends to spread a carrier. The trapped hole's energy is taken from its orbital, as calculated in the same structure without that carrier. Not all of that study's levels are settled.", "At a charge of −2, its 4 nearest N (at first 2.05 to 2.10 Å away) move about 0.15 Å outwards. At a charge of −1, with one unpaired electron and 74% of the atoms' spin on one N, its 4 nearest N (at first 2.05 to 2.10 Å away) move about 0.15 Å outwards. At a charge of +1, with one unpaired electron and 86% of the atoms' spin on two N, one N atom nearby moves 1.1 Å, and then has 1 N at 1.37 Å, while one other N atom moves 1.0 Å. At a charge of +2, one N atom nearby moves 2.3 Å, into the empty site, and then has 2 N at 1.38 Å. At a charge of +3, with one unpaired electron and 57% of the atoms' spin on one N, one N atom nearby moves 2.7 Å, into the empty site, and then has 3 N at 1.44 Å.", "At a charge of +2, DD-RSH-CAM leaves a force of 2.0 eV/Å, net of any in the perfect cell, on an atom, so that state might gain up to some tenths of an eV by relaxing. With self-interaction taken out, the study in r²SCAN traps a hole 1.94 eV from the valence-band top, at a charge of −1. Methods can differ by half an eV or more on such a carrier, even on one structure.", "At a charge of +3 it has in effect become N on Mg's site beside a vacancy of N. No barrier to that change was calculated, so a plain vacancy may persist, with other levels. Only the nearest neighbours are listed, so longer bonds may be left out.", "In the study in r²SCAN, the last hole at a charge of +4 is bound hardly more deeply, if at all, than one that traps itself in the perfect crystal, which gains perhaps 0.19 eV with its self-interaction avoided. So it may belong or pass to the host, and that charge may not be stable."]}, "run_times": {"this_property": ["Our DFT code, r²SCAN DFPT permittivity and Born charges with their ground state (16 atoms, 72 k-points, further k-points of its own for the field's response): 41 s on 16 vCPUs (AMD EPYC).", "Our DFT code, RPA@r²SCAN dielectric matrix at one q-point with its ground state (16 atoms, 2 k-points, 850 empty bands, 150 eV screening cutoff): 17 s on 16 vCPUs (AMD EPYC).", "Our DFT code, DD-RSH-CAM single point (16 atoms, 54 k-points): 54 s on 16 vCPUs (Intel Xeon Platinum 8375C).", "Our DFT code, DD-RSH-CAM's screened stand-in single point with band energies (16 atoms, 54 k-points, bands at 2 k-points): 91 s on 16 vCPUs (AMD EPYC).", "Our DFT code, r²SCAN single point (16 atoms, 48 k-points): 11 s on 4 vCPUs (AMD EPYC).", "Our DFT code, HSE06 single point with band energies (16 atoms, 54 k-points, bands at 2 k-points): 1.7 min on 16 vCPUs (AMD EPYC).", "Our DFT code, r²SCAN single point with band energies (16 atoms, 108 k-points, bands at 4 k-points): 14 s on 4 vCPUs (AMD EPYC).", "Our DFT code, r²SCAN DFPT Γ-point phonons, permittivity and Born charges with their ground state (16 atoms, 72 k-points, further k-points of its own for the field's response): 74 s on 16 vCPUs (AMD EPYC).", "pydefect, finite-size charge corrections, 58 runs: 2 to 4 s each on 4 vCPUs (Intel Xeon), summing to 2.3 min.", "Its runs, timed or not, include those on the perfect crystal, and the semilocal search for the defect's structures."]}}